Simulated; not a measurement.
{"material": "amorphous SiO₂/largely crystalline HfO₂ with an oxide layer of 75% Ge and 25% Pm", "family": "dipole layers between amorphous silica and largely crystalline hafnia", "design": {"dopant": "Ge", "codopant": "Pm", "share": 25}, "added_cations_1e14_per_cm2": {"Ge": 5.44, "Pm": 1.81}, "method": "Learned potentials made this structure. NEP89 quenched the two films, and PET-MAD relaxed them, and then, with every mass set to 25 u, melted the middle of the stack at 5000 K, held it at 3200 K for 4.5 ps, cooled it to 1400 K in 9 ps and then to 100 K, and relaxed it. r²SCAN in our DFT code at 500 eV (PAW, Γ point, dipole correction) then relaxed it for up to 12 steps, towards 0.12 eV/Å. Atoms tagged 0 stayed where the potentials put them, and those tagged 2 moved as one body. The undoped stacks' and crystalline oxides' values were calculated beforehand in our DFT code, with the same PAW files. A threshold shift is the vacuum step of a blank, which is the same stack with a layer of HfO₂, less this stack's. The learned potential is poor for open 4f shells, so it melted La in place of Pm, and only the DFT relaxation tells the two apart. There Pm is trivalent, with its 4f electrons held in the core, so their levels are left out of the gap.", "check_against_measurements": "This method missed its check: for six elements, differences between mean shifts were 0.32 V off, where 0.25 was allowed and predicting no change gives 0.44. That supports a large change's direction, and not its size. The other quantities are unchecked. No measured shift was compared for Ge. No measured shift was compared for Pm.", "limits": "There is no silicon channel, gate metal or fixed charge, and the layer was put at the interface by hand. The potentials have no explicit long-range electrostatics. PET-MAD's energies favour large dipoles more than r²SCAN's do, so it probably exaggerates differences between layers. The slab's free faces can set its gap. The melt's height is fixed by an assumed volume for each oxide, which the added thickness mostly repeats.", "note": "This is one small glass. Its step scatters from glass to glass by 0.6 to 1.2 V, depending on the layer, so only the mean of many is a prediction. A state's shares are as our DFT code divides it among the atoms, and another division would give other shares.", "caution": "Some of these results are doubtful; see the notes after them.", "zero_of_the_shifts": "The blank only adds HfO₂ to HfO₂, which should shift nothing, yet its vacuum step lies 0.26 ± 0.05 V from that of the stack with no layer, for an unknown cause. So the zero of these shifts is unsure by about that much, and those from the blank were mostly more negative than the measured ones. This layer's mean shift is negative from the blank and positive from the stack with no layer, so the calculation doesn't show which way it moves a threshold.", "threshold_shift_of_all_cells_V": {"mean": -0.128, "standard_error": 0.075, "cells": 126, "mean_from_the_stack_with_no_layer": 0.147}, "r2SCAN": {"vacuum_step_hafnia_less_silica_eV": -0.594, "slab_gap_eV": 3.688, "highest_filled_state_shares": {"O": 0.96, "Si": 0.0, "Hf": 0.04, "Pm": 0.0, "Ge": 0.0}, "lowest_empty_state_shares": {"O": 0.57, "Si": 0.02, "Hf": 0.19, "Pm": 0.03, "Ge": 0.19}, "threshold_shift_V": -0.771, "largest_force_left_eV_per_angstrom": 0.049, "dopants": {"Ge": {"effective_coordination_number": 4.21, "oxygen_bond_angstrom": 1.78, "share_of_its_oxygens_on_Si": 0.22, "share_of_its_oxygens_on_Hf": 0.61}, "Pm": {"effective_coordination_number": 5.45, "oxygen_bond_angstrom": 2.349, "share_of_its_oxygens_on_Si": 0.25, "share_of_its_oxygens_on_Hf": 0.75}}, "Si_O_Si_bridges": 41, "oxygens_on_one_Si": 14, "O_O_bonds": 0}, "structure_from_the_learned_potentials": {"cell_angstrom": [10.5, 10.5, 29.0], "elements": "O O O O O Si Si O Si Si Si Si O O O O O O Si O O O Si O Si Si O Si Si O O O O O O Si O O O O Si O O O O Si Si Si O O O Si Si Si O O O O O O O Si O O O Si O O Si Si O O Hf O O O Hf Hf O O O O Hf O O Hf O O Hf O Hf O O O Hf O O O O O Hf Hf O O O O O O O Hf O O O O O O O Hf Hf Hf Hf O O O O O Hf O O Hf Hf O O Hf Hf O O Hf Hf O Hf Hf O O O O O Pm O Ge O O Ge O Pm O O O Ge O O Ge O Ge O Ge O", "tags": "00011101110100101100001110110011101000110001010010101100001001111000111112211211212111211122221112222112222221121112112221112222221211211211122111111111111111111111111", "positions_angstrom": [[0.65, 7.372, 8.536], [7.923, 1.244, 8.765], [8.606, 9.774, 5.752], [0.558, 8.921, 13.8], [2.905, 10.267, 10.807], [6.668, 6.651, 9.873], [7.054, 9.508, 6.194], [6.406, 8.159, 10.433], [8.164, 2.807, 9.128], [2.775, 6.511, 12.684], [3.577, 5.791, 7.127], [3.754, 0.169, 12.112], [9.646, 9.429, 8.059], [1.666, 3.479, 5.2], [9.207, 7.717, 10.328], [0.365, 2.667, 7.298], [9.446, 2.808, 10.124], [3.231, 6.19, 11.182], [6.63, 6.561, 6.93], [2.725, 1.775, 6.821], [2.504, 6.864, 6.527], [7.392, 6.573, 8.374], [2.176, 9.136, 13.904], [1.101, 1.59, 11.038], [3.99, 3.217, 11.813], [6.426, 0.661, 8.502], [5.6, 0.196, 9.802], [6.82, 4.194, 11.423], [10.016, 9.482, 6.491], [9.395, 3.806, 5.427], [6.915, 3.376, 10.024], [7.352, 5.744, 11.107], [4.99, 9.631, 12.132], [0.58, 0.2, 6.308], [5.31, 4.143, 12.08], [1.262, 1.297, 7.311], [8.175, 3.65, 7.74], [7.003, 2.709, 5.5], [4.342, 1.666, 11.94], [5.265, 5.813, 9.719], [0.353, 3.848, 6.151], [1.536, 0.612, 8.74], [5.041, 6.431, 7.218], [2.709, 5.396, 17.03], [3.737, 4.37, 6.381], [10.209, 8.0, 19.062], [5.783, 1.675, 5.81], [3.136, 2.977, 5.816], [7.659, 3.496, 12.594], [4.432, 2.27, 5.083], [2.822, 0.055, 13.443], [7.929, 3.869, 6.153], [3.741, 5.308, 9.937], [1.475, 0.215, 10.264], [6.676, 9.743, 7.767], [6.801, 7.912, 6.025], [5.627, 1.62, 7.444], [6.175, 0.134, 5.368], [6.448, 7.798, 16.183], [0.434, 5.36, 6.768], [0.163, 8.031, 6.074], [10.18, 8.465, 9.295], [0.484, 9.441, 10.377], [3.541, 3.733, 10.34], [1.195, 5.937, 12.71], [0.928, 6.899, 6.981], [2.892, 5.455, 8.558], [7.207, 5.324, 6.043], [6.114, 9.672, 10.969], [10.18, 2.237, 11.458], [10.433, 3.542, 12.396], [9.58, 1.05, 12.346], [0.451, 8.416, 15.908], [1.495, 0.159, 21.904], [10.239, 8.264, 23.914], [6.642, 6.163, 20.281], [7.054, 3.181, 14.478], [3.242, 1.575, 22.388], [8.704, 7.721, 18.614], [10.484, 1.57, 20.335], [6.744, 0.205, 23.859], [7.393, 10.162, 17.487], [10.24, 6.824, 22.391], [5.494, 5.119, 15.915], [4.933, 1.43, 18.169], [8.505, 5.83, 19.549], [4.991, 7.938, 22.101], [0.89, 7.768, 17.947], [1.523, 0.148, 19.842], [1.707, 3.915, 19.24], [4.992, 9.412, 23.489], [8.503, 5.41, 21.905], [3.242, 0.206, 23.861], [8.488, 7.936, 22.103], [4.828, 10.263, 19.698], [3.296, 1.428, 20.255], [8.771, 1.383, 18.504], [6.738, 8.264, 23.917], [4.991, 2.69, 22.097], [6.743, 5.454, 23.86], [4.992, 4.161, 23.488], [3.224, 2.668, 18.674], [10.403, 5.157, 17.941], [10.244, 5.455, 23.864], [3.242, 5.456, 23.862], [3.242, 8.266, 23.915], [8.503, 0.158, 21.905], [1.494, 5.408, 21.905], [10.244, 0.204, 23.862], [1.804, 5.85, 18.696], [1.557, 1.464, 18.282], [8.492, 2.687, 22.102], [3.247, 6.364, 20.152], [10.433, 6.75, 20.132], [2.364, 8.776, 15.471], [1.491, 7.937, 22.104], [4.989, 6.56, 18.286], [3.66, 4.531, 15.477], [3.24, 6.826, 22.39], [6.739, 6.825, 22.391], [1.492, 9.411, 23.49], [6.747, 1.272, 20.267], [8.862, 3.88, 19.593], [8.308, 4.51, 15.111], [4.996, 0.162, 21.904], [10.244, 3.014, 23.912], [8.492, 9.41, 23.49], [6.74, 3.016, 23.914], [1.495, 2.687, 22.101], [1.494, 4.16, 23.49], [8.104, 10.305, 19.783], [3.244, 3.015, 23.914], [4.695, 4.04, 19.333], [10.025, 4.792, 16.003], [6.741, 1.577, 22.389], [10.123, 6.711, 15.332], [10.252, 9.491, 19.678], [8.495, 4.16, 23.489], [8.674, 0.983, 16.518], [3.032, 9.413, 19.91], [10.394, 2.836, 18.744], [10.243, 1.574, 22.388], [4.993, 5.411, 21.903], [6.55, 9.222, 20.016], [9.82, 2.756, 16.712], [7.92, 1.264, 14.441], [6.826, 2.317, 16.486], [9.522, 7.447, 12.577], [5.057, 2.82, 14.711], [4.904, 5.738, 19.874], [1.218, 4.201, 14.95], [4.711, 9.255, 17.983], [8.267, 0.165, 13.051], [8.377, 9.048, 13.601], [6.826, 3.008, 18.778], [3.49, 5.797, 13.927], [5.308, 0.075, 15.634], [2.808, 8.092, 12.84], [1.268, 4.223, 13.218], [7.35, 0.008, 11.574], [3.56, 2.745, 16.617], [5.945, 9.37, 16.825], [7.486, 5.373, 17.805], [5.054, 1.71, 16.257], [9.975, 10.053, 16.303], [6.167, 6.289, 17.049], [2.811, 3.468, 12.913]]}, "structure_after_r2SCAN": {"cell_angstrom": [10.5, 10.5, 29.0], "elements": "O O O O O Si Si O Si Si Si Si O O O O O O Si O O O Si O Si Si O Si Si O O O O O O Si O O O O Si O O O O Si Si Si O O O Si Si Si O O O O O O O Si O O O Si O O Si Si O O Hf O O O Hf Hf O O O O Hf O O Hf O O Hf O Hf O O O Hf O O O O O Hf Hf O O O O O O O Hf O O O O O O O Hf Hf Hf Hf O O O O O Hf O O Hf Hf O O Hf Hf O O Hf Hf O Hf Hf O O O O O Pm O Ge O O Ge O Pm O O O Ge O O Ge O Ge O Ge O", "tags": "00011101110100101100001110110011101000110001010010101100001001111000111112211211212111211122221112222112222221121112112221112222221211211211122111111111111111111111111", "positions_angstrom": [[0.65, 7.372, 8.536], [7.923, 1.244, 8.765], [8.606, 9.774, 5.752], [0.617, 9.097, 13.652], [2.939, 10.324, 10.827], [6.698, 6.687, 9.878], [7.054, 9.508, 6.194], [6.401, 8.19, 10.43], [8.154, 2.81, 9.119], [2.784, 6.677, 12.615], [3.577, 5.791, 7.127], [3.813, 0.261, 12.11], [9.646, 9.429, 8.059], [1.666, 3.479, 5.2], [9.193, 7.763, 10.328], [0.365, 2.667, 7.298], [9.462, 2.824, 10.061], [3.241, 6.369, 11.11], [6.63, 6.561, 6.93], [2.725, 1.775, 6.821], [2.504, 6.864, 6.527], [7.392, 6.573, 8.374], [2.223, 9.283, 13.894], [1.098, 1.606, 11.03], [4.038, 3.313, 11.881], [6.426, 0.661, 8.502], [5.598, 0.22, 9.8], [6.89, 4.225, 11.405], [10.016, 9.482, 6.491], [9.395, 3.806, 5.427], [6.906, 3.386, 10.015], [7.386, 5.768, 11.079], [5.072, 9.746, 12.156], [0.58, 0.2, 6.308], [5.411, 4.179, 12.194], [1.262, 1.297, 7.311], [8.175, 3.65, 7.74], [7.003, 2.709, 5.5], [4.386, 1.76, 11.918], [5.29, 5.855, 9.725], [0.353, 3.848, 6.151], [1.536, 0.612, 8.74], [5.041, 6.431, 7.218], [2.58, 5.372, 16.99], [3.737, 4.37, 6.381], [9.99, 8.18, 18.854], [5.783, 1.675, 5.81], [3.136, 2.977, 5.816], [7.756, 3.52, 12.54], [4.432, 2.27, 5.083], [2.896, 0.189, 13.451], [7.929, 3.869, 6.153], [3.759, 5.4, 9.934], [1.498, 0.233, 10.273], [6.676, 9.743, 7.767], [6.801, 7.912, 6.025], [5.627, 1.62, 7.444], [6.175, 0.134, 5.368], [6.243, 7.916, 16.027], [0.434, 5.36, 6.768], [0.163, 8.031, 6.074], [10.187, 8.473, 9.298], [0.526, 9.433, 10.38], [3.612, 3.852, 10.417], [1.188, 6.138, 12.589], [0.928, 6.899, 6.981], [2.892, 5.455, 8.558], [7.207, 5.324, 6.043], [6.157, 9.711, 10.959], [10.202, 2.328, 11.415], [10.499, 3.724, 12.19], [9.586, 1.238, 12.408], [0.313, 8.607, 15.762], [1.287, 0.442, 21.759], [10.032, 8.547, 23.77], [6.42, 6.482, 20.135], [6.844, 3.392, 14.352], [3.034, 1.859, 22.243], [8.531, 7.81, 18.344], [10.184, 1.757, 20.17], [6.536, 0.489, 23.714], [7.304, 10.307, 17.252], [10.032, 7.107, 22.246], [5.324, 5.189, 15.796], [4.794, 1.65, 18.04], [8.269, 6.037, 19.435], [4.783, 8.222, 21.956], [0.699, 7.921, 17.762], [1.327, 0.384, 19.701], [1.493, 4.116, 19.176], [4.784, 9.695, 23.344], [8.295, 5.693, 21.76], [3.034, 0.489, 23.716], [8.281, 8.219, 21.958], [4.674, 10.53, 19.567], [3.095, 1.697, 20.098], [8.538, 1.665, 18.29], [6.53, 8.548, 23.772], [4.783, 2.973, 21.952], [6.535, 5.738, 23.715], [4.784, 4.444, 23.343], [3.028, 2.921, 18.518], [10.246, 5.309, 17.743], [10.037, 5.738, 23.72], [3.034, 5.74, 23.717], [3.035, 8.549, 23.77], [8.295, 0.442, 21.76], [1.286, 5.692, 21.76], [10.036, 0.487, 23.717], [1.621, 6.019, 18.579], [1.347, 1.715, 18.157], [8.284, 2.97, 21.957], [3.052, 6.577, 20.0], [10.22, 6.979, 19.976], [2.267, 8.92, 15.463], [1.283, 8.22, 21.959], [4.741, 6.728, 18.112], [3.483, 4.572, 15.369], [3.032, 7.11, 22.245], [6.531, 7.109, 22.246], [1.284, 9.694, 23.345], [6.579, 1.63, 20.123], [8.625, 4.095, 19.419], [8.111, 4.708, 15.012], [4.789, 0.446, 21.759], [10.036, 3.298, 23.767], [8.284, 9.693, 23.345], [6.532, 3.299, 23.769], [1.287, 2.97, 21.956], [1.286, 4.444, 23.344], [7.986, 10.688, 19.691], [3.036, 3.298, 23.769], [4.569, 4.233, 19.195], [9.871, 4.96, 15.824], [6.533, 1.86, 22.244], [10.045, 6.884, 15.066], [10.049, 9.69, 19.442], [8.287, 4.444, 23.344], [8.531, 1.157, 16.334], [2.849, 9.686, 19.748], [10.182, 3.068, 18.577], [10.035, 1.857, 22.243], [4.785, 5.695, 21.758], [6.453, 9.577, 19.896], [9.691, 2.954, 16.521], [7.729, 1.422, 14.326], [6.657, 2.496, 16.324], [9.646, 7.693, 12.562], [4.86, 2.909, 14.591], [4.714, 5.949, 19.729], [1.111, 4.388, 14.811], [4.635, 9.447, 17.906], [8.249, 0.316, 13.012], [8.46, 9.228, 13.617], [6.644, 3.23, 18.528], [3.432, 5.884, 13.833], [5.145, 0.189, 15.516], [2.902, 8.238, 12.858], [1.264, 4.417, 13.087], [7.46, 0.005, 11.482], [3.344, 2.791, 16.463], [5.828, 9.504, 16.699], [7.213, 5.502, 17.729], [4.888, 1.818, 16.132], [9.91, 10.283, 16.141], [5.937, 6.422, 16.908], [2.793, 3.568, 12.909]]}, "notes_on_the_results": {"known_limit": "Where our DFT code holds a lanthanide's 4f shell in the core, it uses pslibrary's PAW files with an added f projector. That projector was set by agreement with VASP, so a repeat in VASP isn't wholly independent. "}, "run_times": ["melt and quench of 2 cells with the learned potential PET-MAD, 64 runs (167 atoms): 2,065 to 4,726 s each on 4 vCPUs (AMD EPYC, Intel Xeon).", "r²SCAN relaxation in our DFT code, 127 runs (167 atoms): 105 to 1,175 s each on 16 vCPUs (AMD EPYC, Intel Xeon).", "HSE06 single point in our DFT code, 4 runs (167 atoms): 451 to 855 s each on 16 vCPUs (AMD EPYC)."]}